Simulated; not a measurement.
{"formula": "NiCu4Zn4", "space_group": "I4/mmm", "property": "electric field gradients and quadrupole couplings", "method": {"name": "r²SCAN", "program": "our DFT code", "known_error": "In our tests on 74 crystals, 83 quadrupole couplings of various elements lay typically 10% from the measured ones, and within 25% four times in five, though small ones can be far off."}, "notes": ["The gradients are for atoms at rest. Vzz is the tensor's principal value of largest size. A coupling is the size of eQVzz/h, for the isotope's tabulated quadrupole moment Q (Stone, IAEA, INDC(NDS)-0833, 2021).", "The gradient at Ni is less sure than the known error says. In our repeats of gradients over 0.3 × 10²¹ V/m² that passed our other checks, our DFT code's and VASP's sizes differed by over a quarter at 17 of 48 sites of Ni and 12 of 44 of Ir, against 4% of all others."], "caution": "Some of these results are doubtful; see the notes after them.", "structure": {"cell": {"a": 7.668, "c": 3.747}, "sites": [["Ni", "2a", 0, 0, 0], ["Cu", "8h", 0.3355, 0.3355, 0], ["Zn", "8i", 0.3213, 0, 0]], "relaxed_in": "r²SCAN", "starting_structure": "a calculated one from the Alexandria database"}, "values": {"sites": {"Ni": {"Vzz_1e21_V_per_m2": -1.9, "asymmetry": 0.0, "isotope": "61Ni", "quadrupole_coupling_size_MHz": 7.43, "highest_NQR_line_MHz": 3.72}, "Cu": {"Vzz_1e21_V_per_m2": 1.87, "asymmetry": 0.13, "Vzz_axis": "at right angles to c", "isotope": "63Cu", "quadrupole_coupling_size_MHz": 9.93, "highest_NQR_line_MHz": 4.98}, "Zn": {"Vzz_1e21_V_per_m2": 0.36, "asymmetry": 0.53, "isotope": "67Zn", "quadrupole_coupling_size_MHz": 1.05, "highest_NQR_line_MHz": 0.3}}}, "ground_state": {"method": "r²SCAN", "program": "our DFT code", "energy_above_hull_meV_per_atom": 43, "magnetic_order": "none"}, "notes_on_the_results": {"notes": ["Among the atoms of Cu, Vzz lies along 2 different directions.", "By Löwdin's projections, Cu's d orbitals hold 9.81 electrons, and dxy + dx²−y² − (dxz + dyz)/2 − dz² is 0.00, with z along the axis of Vzz. These counts move charge from anions to cations, so they compare only between sites with like neighbours, and to about 0.03 electron. A positive imbalance makes Vzz more positive, but uneven p orbitals, which aren't counted, often outweigh it.", "At Ni and Zn, a coarser mesh of k-points may change the gradient by up to a quarter, or by 0.04 × 10²¹ V/m² where it is small.", "The remaining notes are on the crystal's structure and ground state.", "Another structure of this formula, one from Alexandria in space group I4/mmm too but with its atoms arranged differently, lies 10 meV per atom below the crystal."]}, "run_times": {"this_property": ["Our DFT code, r²SCAN single point with electric field gradients, 2 runs (9 atoms): 14 s (2,187 k-points) and 26 s (3,993 k-points) on 16 vCPUs.", "Our DFT code, r²SCAN single point (9 atoms, 1,029 k-points): 53 s on 4 vCPUs (Intel Xeon).", "Together these used 14 vCPU-minutes."]}}